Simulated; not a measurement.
{"formula": "CsTmSiS4", "space_group": "P2_12_12_1", "property": "large polarons", "method": {"name": "r²SCAN+rVV10, by Fröhlich's model and Feynman's solution of it, from the band masses, the Born charges and the vibrations at Γ, with the response to a field in r²SCAN", "program": "our DFT code", "known_error": "In our tests on six simple semiconductors and halides, the electrons' coupling lay within 20% of the value that follows from measurements in five (listed by Devreese, arXiv:cond-mat/0004497) and was half of it in CuCl (whose measured phonon we took from memory), and holes, edges of d or f bands and compounds of Pb, Bi or Po weren't tested; none of those tests used our PAW files with 4f in the core."}, "notes": ["With 4f held in the core, the band edges are those of the other electrons, and the real crystal may have a 4f level between them.", "Masses are in electron masses, at the polar phonons' energy from each band edge, and α is the Fröhlich coupling. The model leaves out short-range forces, which can trap a carrier whatever its α.", "Here k is in the reciprocal vectors of the cell that is given.", "The remaining notes are on the crystal's structure and ground state.", "Tm is calculated as trivalent, with its 4f electrons held in the core, so their moment and levels are left out. Its PAW file is pslibrary's, regenerated with an added f projector that was set by agreement with VASP.", "Tm's empty 4f level may really lie below the conduction band, and narrow the gap.", "The gap in r²SCAN+rVV10 is usually too narrow, unless a real 4f level lies inside it."], "caution": "Some of these results are doubtful; see the notes after them.", "structure": {"cell": {"a": 6.25, "b": 6.625, "c": 17.516}, "sites": [["Cs", "4a", 0.0009, 0.0104, 0.0309], ["Tm", "4a", 0.2081, 0.5185, 0.7282], ["Si", "4a", 0.2099, 0.0211, 0.3321], ["S", "4a", 0.0578, 0.5158, 0.0958], ["S", "4a", 0.0632, 0.7458, 0.8523], ["S", "4a", 0.1011, 0.2454, 0.8431], ["S", "4a", 0.1039, 0.0787, 0.2194]], "relaxed_in": "r²SCAN+rVV10", "starting_structure": "a measured one from the Crystallography Open Database"}, "values": {"electron_frohlich_coupling": 4.19, "electron_polaron_binding_meV": 108, "electron_polaron_mass_m_e": null, "hole_frohlich_coupling": 4.51, "hole_polaron_binding_meV": 117, "hole_polaron_mass_m_e": null, "mean_longitudinal_polar_phonon_meV": 25}, "ground_state": {"method": "r²SCAN+rVV10", "program": "our DFT code", "energy_above_hull_meV_per_atom": 0, "magnetic_order_without_4f_moments": "none"}, "notes_on_the_results": {"notes": ["ε∞ is 4.33 and ε₀ is 9.03, and 1/ε∞ − 1/ε₀, as a mean over directions, is 0.119. The longitudinal polar modes that screen most lie between 11 and 70 meV. One mean stands for them only roughly.", "Electrons, at the zone-boundary point k = (0.5, 0, 0.5): the conductivity mass is 1.5, and α uses ⟨√m⟩² = 2.1, over 2 bands. Summed over the polar modes, α is 4.19, and with a mean phonon of 24 meV the length √(ħ/2mω) is 8.7 Å. The polaron is bound by 108 meV, and its mass is 11. With the band's anisotropy, the coupling is taken to add to the polaron's mass as α = 6.16 would in a round band. The bands' mixing, which is left out, would make the polaron heavier. By direction and band, the masses run from about 0.77 to 75 or more, so one mass stands for them only roughly. The polaron's mass counts as no value, since at so strong a coupling it rises steeply with any error in α, and the carrier may trap itself.", "Holes, at a point near k = (0.33, 0, 0): the conductivity mass is 1.8, and α uses ⟨√m⟩² = 2.4, over 2 bands. Summed over the polar modes, α is 4.51, and with a mean phonon of 24 meV the length √(ħ/2mω) is 8.1 Å. The polaron is bound by 117 meV, and its mass is 16. With the band's anisotropy, the coupling is taken to add to the polaron's mass as α = 6.33 would in a round band. The bands' mixing, which is left out, would make the polaron heavier. By direction and band, the masses run from about 0.87 to 20 or more, so one mass stands for them only roughly. The polaron's mass counts as no value, since at so strong a coupling it rises steeply with any error in α, and the carrier may trap itself.", "The lowest vibration at Γ, at 19 cm⁻¹, is too near zero to tell whether the crystal would distort."]}, "run_times": {"this_property": ["Our DFT code, r²SCAN+rVV10 finite-difference Γ-point phonons with their ground state (28 atoms, 18 k-points): 37 min on 16 vCPUs (AMD EPYC).", "Our DFT code, r²SCAN DFPT permittivity and Born charges with their ground state (28 atoms, 18 k-points, 4×4×4 k-mesh for the field's response in a reduced basis): 5.3 min on 16 vCPUs (AMD EPYC).", "Our DFT code, r²SCAN+rVV10 single point with band energies, 2 runs (28 atoms, 18 k-points): 44 s (bands at 56 k-points) and 71 s (bands at 99 k-points) on 16 vCPUs (AMD EPYC).", "Our DFT code, r²SCAN+rVV10 single point with band energies (28 atoms, 18 k-points, bands at 1 k-point): 29 s on 4 vCPUs (AMD EPYC).", "Together these used 12 vCPU-hours."]}}